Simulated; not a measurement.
{"formula": "W2C", "space_group": "P-31m", "property": "surface energy and work function", "of": {"face": "(1 0 -1 0)", "termination": "half a plane of W2C, with W2C at 1.51 Å beneath it as cut"}, "method": {"name": "r²SCAN on a slab", "program": "dft", "known_error": "In our r²SCAN tests, work functions were 0.2 eV too low on average and up to 0.7 (37 faces of 16 crystals), and five elements' mean surface energies within 21% of measurement; compounds' are untested."}, "notes": ["The surface stress is rough: in our test on one face of a metal, it went from 0.8 to 1.9 N/m with the mesh and the thickness.", "The cut leaves half of one plane on each side, and a face that ends in a whole plane can have very different values.", "The cut breaks 52.4 W–W (2.92 to 3.02 Å) and 16.1 W–C (2.10 to 2.12 Å) bonds per nm², for the two new faces together.", "The slab is bare and stoichiometric. A learned potential (PET-OMat) chose its cut and starting positions, from which r²SCAN relaxed it. A reconstruction may have been missed, and no other thickness was tried.", "The values leave out spin–orbit coupling."], "caution": "The crystal's structure or ground state is in some doubt; see the notes after the results.", "structure": {"cell": {"a": 5.226, "c": 4.744}, "sites": [["W", "6k", 0.3321, 0, 0.2476], ["C", "1a", 0, 0, 0], ["C", "2d", "1/3", "2/3", 0.5]], "relaxed_in": "r²SCAN", "starting_structure": "a calculated one from the Open Quantum Materials Database", "slab": {"atoms": 54, "thickness_A": 13.6, "surface_cell": {"a": 5.23, "b": 9.49, "gamma": 90.0}}}, "values": {"surface_energy_J_per_m2": 3.16, "work_function_eV": 4.23, "tensile_surface_stress_averaged_over_directions_N_per_m": 1.6, "outer_atoms_move_out_from_slab_middle_A": {"W": -0.28, "C": 0.07}}, "measured": ["Measured on W2C (phase not stated): work function 3.85 eV (polycrystal, carburised W wire, phase presumed W2C, Richardson constant A = 0.35 A/cm2/K2, thermionic emission).", "Measured on W2C (phase not stated): work function 4.58 eV (Richardson constant 190 A/cm2K2)."], "ground_state": {"method": "r²SCAN", "program": "dft", "energy_above_hull_meV_per_atom": 127, "magnetic_order": "none"}, "notes_on_the_results": {"notes": ["Another cut of this face gives 3.33 J/m², as the mean of its two sides.", "The remaining notes are on the crystal's structure and ground state.", "Another structure of this formula, one from the Materials Project in space group Pbcn, lies 16 meV per atom below the crystal."]}, "run_times": {"this_property": ["The learned potential PET-OMat, first guess at the structure, which DFT may not use (9 atoms): 7 s on 4 vCPUs (Intel Xeon).", "The learned potential PET-OMat, screening and relaxations of candidate slabs, 3 runs (at most 112 atoms): from 59 s (1 face) to 4.2 min (12 faces) on 16 vCPUs (AMD EPYC), summing to 6.5 min.", "r²SCAN relaxation in a fixed cell, 6 runs (cell with vacuum): from 18 s (27 atoms, 49 k-points, 6 steps) to 2.1 min (90 atoms, 18 k-points, 7 steps) on 16 vCPUs (AMD EPYC), summing to 5.6 min.", "r²SCAN single point, 12 runs: from 9 s (9 atoms, 1,694 k-points) to 3.3 min (18 atoms, 928 k-points) on 16 vCPUs, summing to 12 min.", "Together these used 6.3 vCPU-hours.", "These runs were for 6 cuts of its faces together."]}}